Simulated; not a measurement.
{"kind": "a ferroelectric domain wall in a random alloy", "material": "Ga₀.₉₃₅Sc₀.₀₆₅N", "phase": "wurtzite (P6₃mc), whose non-polar parent has flat hexagonal layers. That phase is assumed, and needn't be the stable one, nor switch in practice", "condition": "on its own relaxed lattice", "wall": "180° wall on (10-10), the zigzag inversion boundary IDB*", "method": "Plane-wave PAW DFT at 0 K, with no applied field and no zero-point energy, in the DFT code, whose builds are named with the runs below. The main method is r²SCAN+rVV10, on whose forces the structures were relaxed. The periodic cell has 216 sites and two walls, and is 25 Å long. It holds one random arrangement (number 3), with the guests spread evenly over the planes, and its lattice is the single domain's, relaxed in the host's shape. The wall's energy is the mean of four walls, from two cells in which the domains have changed places, so that the alloy's local preference for either domain cancels. One wall was then put at four places, 2.8 Å apart, which climbing elastic bands join, with the wall held flat, so that all the rows of atoms in one plane reverse together. A wall that moves row by row meets lower barriers. The learned potential PET-MAD proposed starts and steps. It relaxed 6 shaken copies of each single domain, 11 of each place of the wall and several starting paths for each band, and DFT tried the lowest. A copy of a single domain in which a row had reversed wasn't counted, though in a rich alloy one can be lower. The values in r²SCAN, PBEsol, LDA and HSE06 are single points on the main method's structures, stretched as each one's lattice of the pure host is, which tend to agree better than separate relaxations would. In a rich alloy the pure host's stretch leaves the other methods under stress. The DFT code's energies are on a shifted 2×2×1 k-mesh, at a cutoff of 540 eV (510 in HSE06). Its search for lower electronic states was on for each of those points, which were closed shells, without spin.", "numerical_checks": "One arrangement in a small cell is only a sample. Along one series of AlScN the wall's energy strayed from a smooth trend by up to about 20%. Barriers hold only for the cell that is named, since in AlN eight lone defects' effects on one changed by 100% of their mean size, on average, in a cell of twice the area.", "series": ["The 180° wall on (10-10), the zigzag inversion boundary IDB*, in GaN alloyed with Sc, in arrangement 3, changing the share of its Ga that is replaced", "The 180° wall on (10-10), the zigzag inversion boundary IDB*, in GaN with about 6% of its Ga replaced, in arrangement 3, changing the guests"], "lab_check": "No measured barrier or binding energy was found, nor any directly measured wall energy, so those are unchecked. The main method met five of six marks on walls' structure and gap, which were set beforehand. At GaN's (10-10) wall one domain's Ga layers lie 7.5 pm along c from the other's N layers, against a measured 8 ± 1 (7% less), and the wall expands by 4.7 pm, against 0 ± 4, which is the miss (1.7% of the planes' spacing; Labat et al., doi:10.1021/acsnano.5b03857). That plane is lower than (11-20), as is seen. The gap there is unchanged within 0.4%, where luminescence suggests a fall of 0.55% (arXiv:1607.04036). That met its mark only barely, so small changes of a gap shouldn't be trusted. In GaN with 31% Sc, the steps between facing columns are 2% larger for the metals, and 15% smaller for N, than those imaged in a film that its authors modelled at that share (arXiv:2312.08645).", "wall_energy_mJ_per_m2": {"r²SCAN+rVV10": 316, "r²SCAN": 297, "PBEsol": 293, "LDA": 320, "HSE06": 286}, "mean_barrier_of_the_three_steps_in_both_directions_mJ_per_m2": {"r²SCAN+rVV10": 530, "r²SCAN": 525, "PBEsol": 501, "LDA": 534, "HSE06": 526}, "agreement": "The methods agree on the sign of the wall's energy, and span 11% of the largest value. The methods agree on the sign of the mean barrier to one step of the wall, and span 6% of the largest value.", "frame": "The wall lies in the xy plane, with the domain A above it and B below, and a step moves it upwards, so that B grows. From the non-polar parent, A's cations are shifted against its anions towards +x, and B's towards −x, and at a 90° wall both towards +z as well. A row is a line of atoms along x.", "steps": [{"band": 1, "cations_in_the_rows_that_reverse": {"Ga": 11, "Sc": 1}, "barrier_upwards_and_downwards_eV": {"r²SCAN+rVV10": [3.258, 3.393], "r²SCAN": [3.248, 3.369], "PBEsol": [3.088, 3.22], "LDA": [3.225, 3.376], "HSE06": [3.254, 3.371]}}, {"band": 2, "cations_in_the_rows_that_reverse": {"Ga": 11, "Sc": 1}, "barrier_upwards_and_downwards_eV": {"r²SCAN+rVV10": [3.357, 3.215], "r²SCAN": [3.333, 3.205], "PBEsol": [3.188, 3.054], "LDA": [3.344, 3.186], "HSE06": [3.335, 3.215]}}, {"band": 3, "cations_in_the_rows_that_reverse": {"Ga": 11, "Sc": 1}, "barrier_upwards_and_downwards_eV": {"r²SCAN+rVV10": [3.2, 3.324], "r²SCAN": [3.189, 3.304], "PBEsol": [3.051, 3.16], "LDA": [3.178, 3.313], "HSE06": [3.202, 3.312]}}], "in_r²SCAN+rVV10": {"lattice_Å": {"a": 3.199, "c": 5.186}, "shift_between_the_domains_as_a_share_of_the_pure_host's": 0.992, "wall's_area_in_the_cell_Å2": 99.5, "pure_host's_wall_energy_mJ_per_m2": 343, "bonds_and_charges": {"about": "An ion's neighbours are the counter-ions within 1.27 times the mean of its three shortest bonds.", "in_a_single_domain": {"Ga": {"ions_by_number_of_neighbours": {"4": 101}, "shortest_mean_longest_bond_Å": [1.914, 1.947, 1.985], "least_and_most_Bader_charge": [1.65, 1.67]}, "N": {"least_and_most_Bader_charge": [-1.75, -1.66]}, "Sc": {"ions_by_number_of_neighbours": {"4": 7}, "shortest_mean_longest_bond_Å": [2.051, 2.061, 2.078], "least_and_most_Bader_charge": [1.89, 1.9]}}, "within_2.9_Å_of_the_walls": {"Ga": {"ions_by_number_of_neighbours": {"4": 44}, "shortest_mean_longest_bond_Å": [1.906, 1.943, 2.028], "least_and_most_Bader_charge": [1.65, 1.68]}, "N": {"least_and_most_Bader_charge": [-1.75, -1.66]}, "Sc": {"ions_by_number_of_neighbours": {"4": 4}, "shortest_mean_longest_bond_Å": [2.038, 2.059, 2.104], "least_and_most_Bader_charge": [1.89, 1.9]}}}}, "gap_on_the_k-mesh,_which_misses_Γ,_in_a_single_domain_and_with_the_walls_eV": {"r²SCAN+rVV10": [3.35, 3.35], "HSE06": [4.17, 4.18]}, "structure_in_r²SCAN+rVV10": {"about": "The atoms within 2.9 Å of the plane where the domains were joined, in Å.", "cell": [[10.372, 0.0, 0.0], [0.0, 9.596, 0.0], [-0.055, 1.6, 25.03]], "atoms": ["Ga -0.355 6.394 -1.848", "N 2.883 6.396 -1.860", "Ga -0.348 -0.001 -1.884", "N 2.926 -0.121 -1.941", "Ga -0.347 3.206 -1.889", "N 2.924 3.326 -1.945", "Ga 4.825 6.398 -1.853", "N 8.075 6.388 -1.842", "Ga 4.853 -0.041 -1.884", "N 8.064 0.012 -1.846", "Ga 4.850 3.243 -1.890", "N 8.066 3.201 -1.881", "Ga 2.247 7.975 -0.979", "N 0.261 8.000 -0.966", "Sc 2.403 1.603 -0.973", "N 0.301 1.604 -1.063", "Ga 2.250 4.821 -0.973", "N 0.265 4.795 -0.962", "Ga 7.448 7.993 -0.969", "N 5.472 7.986 -0.971", "Ga 7.423 1.613 -0.991", "N 5.395 1.604 -0.969", "Ga 7.443 4.792 -0.976", "N 5.466 4.808 -0.972", "Ga 0.322 7.976 0.996", "N 2.306 8.000 0.982", "Sc 0.177 1.602 0.990", "N 2.277 1.604 1.081", "Ga 0.327 4.818 0.997", "N 2.311 4.795 0.986", "Ga 5.504 7.993 0.982", "N 7.483 7.987 0.982", "Ga 5.521 1.604 0.992", "N 7.548 1.615 0.954", "Ga 5.503 4.801 0.978", "N 7.480 4.796 0.960", "Ga 2.923 9.593 1.898", "N -0.350 9.477 1.965", "Ga 2.925 3.205 1.908", "N -0.351 3.321 1.965", "Ga 2.930 6.398 1.865", "N -0.304 6.397 1.883", "Ga 8.091 9.578 1.870", "N 4.878 9.599 1.867", "Ga 8.092 3.242 1.892", "N 4.885 3.200 1.882", "Ga 8.121 6.378 1.841", "N 4.869 6.397 1.865"]}, "run_times": ["r²SCAN+rVV10 relaxation of the unit cell, with starts or steps proposed by the learned potential PET-MAD, and its Berry phases (4 atoms): 25 s on 8 vCPUs (AMD EPYC).", "r²SCAN+rVV10 relaxations and elastic bands of a clean wall in the DFT code, with starts or steps proposed by the learned potential PET-MAD (36 atoms): 317 s on 8 vCPUs (AMD EPYC).", "r²SCAN+rVV10 single points, with a search for lower electronic states (36 atoms): 57 s on 8 vCPUs (AMD EPYC).", "r²SCAN+rVV10 relaxations of the alloy's two single domains, in the DFT code, with starts or steps proposed by the learned potential PET-MAD (216 atoms): 347 s on 16 vCPUs (AMD EPYC).", "r²SCAN+rVV10 relaxations of the alloy with the wall at one place, in the DFT code, with starts or steps proposed by the learned potential PET-MAD, 5 runs (216 atoms): 151 to 392 s each on 16 vCPUs (AMD EPYC, Intel Xeon).", "r²SCAN+rVV10 elastic bands of one step of the wall, in the DFT code, with starts or steps proposed by the learned potential PET-MAD, 3 runs (216 atoms): 1,353 to 2,010 s each on 16 vCPUs (AMD EPYC, Intel Xeon).", "r²SCAN+rVV10 single points, with a search for lower electronic states (216 atoms): 3,079 s on 16 vCPUs (Intel Xeon).", "r²SCAN relaxation of the unit cell, with starts or steps proposed by the learned potential PET-MAD, and its Berry phases (4 atoms): 25 s on 8 vCPUs (AMD EPYC).", "r²SCAN single points, with a search for lower electronic states (216 atoms): 2,690 s on 16 vCPUs (Intel Xeon).", "PBEsol relaxation of the unit cell, with starts or steps proposed by the learned potential PET-MAD, and its Berry phases (4 atoms): 22 s on 8 vCPUs (AMD EPYC).", "PBEsol single points, with a search for lower electronic states (216 atoms): 481 s on 16 vCPUs (AMD EPYC).", "LDA relaxation of the unit cell, with starts or steps proposed by the learned potential PET-MAD, and its Berry phases (4 atoms): 28 s on 8 vCPUs (AMD EPYC).", "LDA single points, with a search for lower electronic states (216 atoms): 637 s on 16 vCPUs (Intel Xeon).", "HSE06 relaxation of the unit cell, with starts or steps proposed by the learned potential PET-MAD (4 atoms): 28 s on 8 vCPUs (AMD EPYC).", "HSE06 single points, with a search for lower electronic states (216 atoms): 9,709 s on 32 vCPUs (Intel Xeon)."]}